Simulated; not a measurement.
{"formula": "CuPd2Cl6", "space_group": "C2/c", "property": "Bader charges", "method": {"name": "r²SCAN+U+rVV10 (U = 3 eV on Cu), with Bader's analysis of the density", "program": "our DFT code", "known_error": "In our tests on over 100 crystals, our DFT code's and VASP's mean charges of an element differed by 0.01 e in the median, and by about 0.3 e at most, in perchlorates, where our DFT code's match a calculation with all the electrons."}, "notes": ["Sites are numbered by element in the order of the structure's list, and are given only where an element's atoms differ by 0.05 e or more.", "A Bader charge is not an oxidation state: in a salt it's usually smaller, and in an alloy it also counts how the atoms share the space.", "Our own script averages the atoms' charges, and gives any maximum of the density on a bond between two like atoms of a non-metal or metalloid to those atoms.", "The remaining notes are on the crystal's structure and ground state.", "In our tests on five chlorides and bromides, the gap in r²SCAN with a U was up to 1.5 eV too narrow.", "r²SCAN+U+rVV10 can choose the wrong magnetic order, or give one to a crystal that really has none.", "Where Cu is beyond divalent, the gap and the moments can be false: r²SCAN with a U gave both to LaCuO₃, whose films are paramagnetic metals (Wang et al., arXiv:2504.07369, 2025)."], "caution": "The crystal's structure or ground state is in some doubt; see the notes after the results.", "structure": {"cell": {"a": 7.487, "b": 10.779, "c": 10.106, "beta": 99.11}, "sites": [["Cu", "4e", 0, 0.0477, 0.25], ["Pd", "8f", 0.1, 0.3916, 0.1087], ["Cl", "8f", 0.0969, 0.3942, 0.594], ["Cl", "8f", 0.1066, 0.1777, 0.1038], ["Cl", "8f", 0.1947, 0.1006, 0.6967]], "relaxed_in": "r²SCAN+U+rVV10 (U = 3 eV on Cu)", "starting_structure": "a calculated one from the Alexandria database"}, "values": {"mean_charges_e": {"Cu": 0.93, "Pd": 0.72, "Cl": -0.39}, "charges_of_unlike_sites_e": {"Cl1": -0.34, "Cl2": -0.44, "Cl3": -0.41}, "mean_basin_volumes_Å3": {"Cu": 12.9, "Pd": 17.6, "Cl": 25.6}}, "ground_state": {"method": "r²SCAN+U+rVV10", "program": "our DFT code", "energy_above_hull_meV_per_atom": 60, "magnetic_order": "antiferromagnetic"}, "notes_on_the_results": {"notes": ["The remaining notes are on the crystal's structure and ground state.", "The crystal's relaxation moved far from the starting structure."]}, "run_times": {"this_property": ["Our DFT code, r²SCAN+U+rVV10 single point with Bader charges (18 atoms, 96 k-points, spin-polarised): 1.8 min on 16 vCPUs (Intel Xeon)."]}}